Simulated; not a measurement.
{"formula": "BaTi(PO4)2", "space_group": "C2/m", "property": "band gap", "method": {"name": "HSE06, without phonons or spin–orbit coupling, but for the values that name the coupling", "program": "dft"}, "notes": ["Coordinates of k are in the reciprocal axes of the conventional cell."], "values": {"band_gap_eV": 4.45, "gap_type": "indirect", "valence_top_at": "zone-boundary point k = (0, 0, 0.5)", "conduction_bottom_at": "Γ", "least_direct_gap_eV": 4.49, "least_direct_gap_at": "zone-boundary point k = (0, 0, 0.5)", "band_gap_with_spin_orbit_eV": 4.45}, "measured": ["Measured on BaTi(PO4)2 (phase not stated): band gap 3.8 eV (298 K)."], "structure": {"cell": {"a": 8.294, "b": 5.205, "c": 7.739, "beta": 94.32}, "sites": [["Ba", "2a", 0, 0, 0], ["Ti", "2c", 0, 0, 0.5], ["P", "4i", 0.3655, 0, 0.7081], ["O", "4i", 0.2233, 0, 0.5696], ["O", "4i", 0.3158, 0, 0.8922], ["O", "8j", 0.03, 0.2591, 0.3204]], "relaxed_in": "r²SCAN", "starting_structure": "a calculated one from the Materials Project"}, "ground_state": {"method": "r²SCAN", "program": "dft", "energy_above_hull_meV_per_atom": 0, "band_gap_eV": 3.14, "magnetic_order": "none"}, "notes_on_the_results": {"notes": ["Spin–orbit coupling doesn't change the gap in r²SCAN on this structure, and so is taken not to change HSE06's."], "on_the_method": {"known_error": "In our tests on 35 oxides of early transition metals to which it gave over 4 eV, HSE06's gap was always wider than the measured one, mostly an edge of absorption, by 1.0 eV on average."}}, "run_times": {"this_property": ["HSE06 single point with band energies (12 atoms, 30 k-points, bands at 4 k-points): 10 s on 16 vCPUs (AMD EPYC).", "r²SCAN+SOC single point with band energies (12 atoms, 63 k-points, with a search for the band edges over many further k-points): 11 s on 16 vCPUs (AMD EPYC).", "Together these used 5.6 vCPU-minutes.", "Of these, the runs added for a study of the band edges with spin–orbit coupling (methods run: r²SCAN+SOC) used 2.9 vCPU-minutes.", "A calculation may also rest on runs that weren't added for it."]}}